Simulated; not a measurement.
{"formula": "Li2CoSnO4", "space_group": "C2", "property": "refractive index and optical absorption", "method": {"name": "r²SCAN+U by independent particles, moved to HSE06's gap, without excitons, local fields, phonons or spin–orbit coupling", "program": "dft", "known_error": "We have no test on magnets, and in our tests on 54 other crystals with direct gaps over 1.2 eV, it missed the refractive index measured below the gap by 3% on average."}, "notes": ["In a magnet one shift for all transitions is crude, and those within an ion's own shell, which colour many such crystals, are missing.", "The onsets share the error of HSE06's gap. In our tests on 44 magnetic insulators of 3d metals, HSE06 missed the measured gap, mostly an edge of absorption, by 0.7 eV on average, and was usually too wide.", "The remaining notes are on the crystal's structure and ground state.", "In our tests on oxides, the gap in r²SCAN with a U missed measured ones by 0.5 eV on average, and was about as often too wide as too narrow.", "r²SCAN+U can choose the wrong magnetic order, or give one to a crystal that really has none.", "With a U, an order of the d orbitals can distort a crystal far more than it really does."], "structure": {"cell": {"a": 5.905, "b": 5.908, "c": 5.34, "beta": 123.4}, "sites": [["Li", "2a", 0, 0, 0], ["Li", "2b", 0, 0.7509, 0.5], ["Co", "2a", 0, 0.5009, 0], ["Sn", "2b", 0, 0.2498, 0.5], ["O", "4c", 0.2288, 0.2533, 0.9549], ["O", "4c", 0.2447, 0.4996, 0.4879]], "relaxed_in": "r²SCAN+U (U = 2.3 eV on Co)", "starting_structure": "a calculated one from the Alexandria database"}, "values": {"refractive_index_at_long_wavelengths": 1.95, "electronic_permittivity": 3.81, "refractive_index_at_589_nm": 2.0, "birefringence_at_long_wavelengths": 0.004, "birefringence_at_589_nm": 0.008, "abbe_number": 28, "onset_of_direct_absorption_at_1_per_μm_eV": 3.76, "onset_above_band_gap_eV": 0.87, "onset_of_direct_absorption_at_10_per_μm_eV": 4.76, "direct_absorption_at_589_nm_per_μm": 0, "efficiency_of_an_ideal_solar_cell_0.5_μm_thick_by_direct_absorption_percent": 1.0}, "ground_state": {"method": "r²SCAN+U", "program": "dft", "energy_above_hull_meV_per_atom": 13, "magnetic_order": "antiferromagnetic"}, "notes_on_the_results": {"notes": ["Every transition is moved up by 0.72 eV, which makes the least direct gap 3.01 eV, as in HSE06. The band gap in HSE06 is 2.89 eV, and without phonons nothing is absorbed between the two.", "The transition across r²SCAN+U's least direct gap is weak: its Kane energy 2|p|²/m is 0.02 eV, as a mean over polarisations. That is summed over the 2 transitions within about 0.03 eV of the lowest. The first transition at that point whose mean Kane energy is 1 eV or more lies 1.20 eV higher.", "Direct absorption that is under 1 per μm, but can still matter in a thick piece, begins at the least direct gap of 3.01 eV.", "Some polarisation reaches 1 per μm at 3.71 eV, and at 3.85 eV all of them do, a spread of 0.14 eV. The first polarisation lies at 15° from c and the last at 23° from a, 86° apart.", "Up to 10 eV, the mean ε₂, smoothed by 0.1 eV, has peaks of 1.9 at 5.1 eV, 3.1 at 5.9 eV and 3.1 at 6.6 eV.", "Sunlight (AM1.5G) offers 2.5 mA/cm² above the band gap of 2.89 eV, of which a film 500 nm thick on a mirror, with no reflection at its front, absorbs 0.4 by direct transitions. With only the radiative loss of a perfect absorber with that gap, a film's efficiency would be 1.0%.", "The remaining notes are on the crystal's structure and ground state.", "The crystal's structure is within 0.1 Å of space group I-4m2.", "The crystal's relaxation began in space group I-4m2 with 8 atoms in the primitive cell, and didn't keep that symmetry."]}, "run_times": {"this_property": ["HSE06 single point with band energies (16 atoms, 48 k-points, bands at 5 k-points, spin-polarised): 64 s on 16 vCPUs (Intel Xeon).", "r²SCAN+U single point with independent-particle optics (16 atoms, 294 k-points, 110 bands, k·p interpolation between the k-points, spin-polarised): 2.4 min on 16 vCPUs (Intel Xeon).", "r²SCAN+U single point with independent-particle optics (16 atoms, 294 k-points, 1 k-point for the optics, 32 empty bands, spin-polarised): 80 s on 16 vCPUs (Intel Xeon).", "Together these used 77 vCPU-minutes."]}}